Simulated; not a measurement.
{"formula": "Ca3Pd7Si4", "space_group": "C2/m", "property": "optical response and colour of a metal", "method": {"name": "r²SCAN", "program": "dft", "known_error": "In our tests on 21 metals, its reflectance near 633 nm missed the measured one by 4 percentage points in the median, but by 19 to 28 in copper, TiN and AuAl₂, and in an earlier test by 38 in VN."}, "notes": ["The spectrum is that of independent particles, without local fields or spin–orbit coupling. The free electrons' damping isn't calculated, but taken as 0.1 eV. The transitions between bands are smeared by 0.1 eV, and their lifetimes, which would smooth peaks and dips, are left out.", "A reflectance is a flat surface's at normal incidence, and the colour is that of its mirror reflection in daylight. They and ε are means over polarisations. The film is free-standing and has that mean ε, and the sunlight is AM1.5G. The sphere is far smaller than the wavelength, and a value for a range is a mean over photon energy.", "The lowest plasmon is taken as the first energy at which ε₁ rises through zero with an ε₂ under 2, or under 5 if that zero is sharp. The strongest peak of energy loss can lie far higher. Over 8 eV ε₁ often grazes zero, so the plasmon can be many eV wide, and another zero could have counted. Its energy hasn't been tested against measurement."], "values": {"unscreened_plasma_energy_of_free_electrons_eV": 3.12, "least_unscreened_plasma_energy_over_polarisations_eV": 2.59, "polarisation_of_plasmon_and_onset": "in the direction in which the crystal conducts best", "lowest_plasmon_eV": 14.09, "interband_onset_eV": null, "reflectance_percent": {"450 nm": 50, "550 nm": 54, "633 nm": 56, "650 nm": 57}, "permittivity_at_633_nm": {"ε1": -4.2, "ε2": 16}, "interband_ε2": {"0.5 eV": 81, "0.75 eV": 54, "1 eV": 37, "1.25 eV": 29, "1.5 eV": 23, "2 eV": 15, "3 eV": 9.2, "5 eV": 5.1}, "plasmonic_quality_−ε1/ε2_at_633_nm": 0.27, "colour_CIELAB": {"L*": 79, "a*": -1, "b*": 4, "C*": 4}, "sunlight_absorbed_by_an_opaque_piece_percent": 40, "daylight_through_a_10_nm_film_percent": 29, "width_of_hyperbolic_range_eV": 0.0, "absorption_of_a_small_sphere_in_water_um2_per_um3": {"400 to 700 nm": 22, "700 to 1350 nm": 5.5}, "mean_interband_ε2_from_800_to_2500_nm": 42}, "structure": {"cell": {"a": 15.56, "b": 4.028, "c": 9.395, "beta": 125.49}, "sites": [["Ca", "2a", 0, 0, 0], ["Ca", "4i", 0.3309, 0, 0.3362], ["Pd", "2c", 0, 0, 0.5], ["Pd", "4i", 0.1702, 0, 0.4193], ["Pd", "4i", 0.3038, 0, 0.958], ["Pd", "4i", 0.4944, 0, 0.7307], ["Si", "4i", 0.1124, 0, 0.8322], ["Si", "4i", 0.3343, 0, 0.7245]], "relaxed_in": "r²SCAN", "starting_structure": "a calculated one from the Alexandria database"}, "ground_state": {"method": "r²SCAN", "program": "dft", "energy_above_hull_meV_per_atom": 42, "magnetic_order": "none"}, "notes_on_the_results": {"notes": ["The free electrons' plasma energy is 3.12 eV (3.7 along b, 3.0 nearly perpendicular to the bc plane and 2.6 at 7° from c). The plasmon is given for light polarised in the direction in which the crystal conducts best. That polarisation's ε₁ first rises through zero at 5.39 eV, but with an ε₂ of 4.2 that is too damped to count as a plasmon. With such a loss a zero counts only if its width is under a fifth of its energy, and this one's width is 3.27 eV. The lowest zero that is sharp, or has little loss, is the plasmon at 14.09 eV.", "For light polarised in the direction in which the crystal conducts best, the ε₂ of the transitions between bands is already over 1 at 0.3 eV, the lowest energy that is looked at, so no onset is given. A clear window, in which it stays under 1 just above the plasmon, is looked for only where the plasmon lies under 5 eV.", "At 633 nm, depending on the polarisation, the reflectance runs from 53 to 62%, a contrast of 9 points.", "The absorption of a small sphere of it in water has no strong, clear peak between 0.5 and 5 eV, but rises to 78 μm² per μm³ by 5 eV. The sphere's plasmon needs ε₁ near −3.5 and a small ε₂.", "From 3.89 eV to 5.45 eV, ε₁ is negative for one polarisation and positive for another, and that is the widest of several such stretches. But to count as hyperbolic it has to be larger in size than ε₂ in both, and no such range is 0.05 eV wide. Within that stretch it comes nearest at 4.64 eV, where ε is −1.1 + 5.6i along b and 0.69 + 5.6i at 10° from c."]}, "run_times": {"this_property": ["r²SCAN single point with independent-particle optics (14 atoms, 288 k-points, 209 bands, k·p interpolation between the k-points): 86 s on 16 vCPUs (AMD EPYC)."]}}